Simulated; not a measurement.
{"formula": "CaBi2OsO8", "space_group": "P2/m", "property": "relaxed structure and formation energy", "method": {"name": "r²SCAN", "program": "dft", "known_error": "On oxides and halides in our tests, it missed measured formation enthalpies by 0.07 eV per atom and volumes by 1% on average. Its competing phases and elements may have used any of our builds. Put on one zero, their energies agreed within 0.13 meV per atom in nine of ten, but about one magnetic run in fifty ended in another state."}, "notes": ["The values with spin–orbit coupling rest on a further run, with no atom moved. All the others leave it out. In our tests on four compounds of Pb, formation energies lay 0.12 eV per atom below measured enthalpies on average without the coupling, and 0.03 below with it.", "The hull is built from a list of measured and predicted phases of these elements, in the same method. Most of those were relaxed by a learned potential and then loosely by DFT, which in a few left the potential's cell as it was.", "In our tests the cohesive energies of 22 transition metals missed by 0.4 eV per atom on average, and a compound carries its elements' errors in proportion.", "Without spin–orbit coupling, which lowers free atoms of Tl, Pb, Bi and Po, the cohesive energy is too high.", "A label such as O1 counts that element's sites, in the structure's order.", "The formation energy is relative to fcc Ca, rhombohedral Bi, hcp Os and O₂ molecules.", "Our list of phases has no other structure of this formula, so none was compared."], "caution": "Some of these results are doubtful; see the notes after them.", "structure": {"cell": {"a": 5.088, "b": 6.723, "c": 5.164, "beta": 91.53}, "sites": [["Ca", "1a", 0, 0, 0], ["Bi", "2l", 0.5, 0.2479, 0.5], ["Os", "1b", 0, 0.5, 0], ["O", "2m", 0.3349, 0, 0.7025], ["O", "2n", 0.2878, 0.5, 0.8005], ["O", "4o", 0.1497, 0.296, 0.2067]], "relaxed_in": "r²SCAN", "before_relaxation": {"source": "a calculated one from the Alexandria database", "space_group": "P2/m", "cell": {"a": 5.199, "b": 6.816, "c": 5.199, "beta": 91.37}, "sites": [["Ca", "1a", 0, 0, 0], ["Bi", "2l", 0.5, 0.2475, 0.5], ["Os", "1b", 0, 0.5, 0], ["O", "2m", 0.3175, 0, 0.6908], ["O", "2n", 0.2578, 0.5, 0.7611], ["O", "4o", 0.1732, 0.2957, 0.1864]]}}, "values": {"formation_energy_eV_per_atom": -1.464, "energy_above_hull_meV_per_atom": 60, "cohesive_energy_eV_per_atom": 4.59, "band_gap_eV": 0.0, "states_at_fermi_level_per_eV_per_atom": 0.09, "unenhanced_sommerfeld_coefficient_mJ_per_K2_per_mol_of_atoms": 0.21, "density_g_per_cm3": 7.3, "volume_Å3_per_atom": 14.71, "magnetic_order": "none", "formation_energy_with_spin_orbit_eV_per_atom": -1.387, "band_gap_with_spin_orbit_eV": 0.0, "states_at_fermi_level_with_spin_orbit_per_eV_per_atom": 0.09, "dimensions_of_bonding": 3, "is_polar": false, "nearest_neighbours_Å": {"Os–O": 1.81, "Bi–O": 2.15, "Ca–O": 2.32}, "neighbours": {"Ca": "6 O (2 at 2.32 and 4 at 2.37 Å)", "Bi": "6 O (2 at 2.15, 2 at 2.33 and 2 at 2.56 Å) and 2 Bi at 3.33 and 3.39 Å [BiO₆ octahedron, uneven bonds, angles 78 to 97°]", "Os": "6 O (2 at 1.81 and 4 at 1.89 Å) [OsO₆ octahedron, angles 87 to 93°]", "O1": "2 Bi at 2.15 Å and 1 Ca at 2.32 Å", "O2": "1 Os at 1.81 Å and 2 Bi at 2.56 Å", "O3": "1 Os at 1.89 Å, 1 Bi at 2.33 Å and 1 Ca at 2.37 Å"}, "shortest_distances_of_other_pairs_Å": {"Ca–Os": 3.36, "Ca–Bi": 3.95, "Bi–Os": 3.96}, "lowest_mixture_of_other_formulas": [{"formula": "Bi4O7", "space_group": "P-1", "share_of_atoms": 0.306, "formation_energy_eV_per_atom": -1.197, "structure_is_from": "the Materials Project"}, {"formula": "Ca3OsO6", "space_group": "P2_1/c", "share_of_atoms": 0.278, "formation_energy_eV_per_atom": -2.506, "structure_is_by_analogy": true}, {"formula": "OsO4", "space_group": "C2/c", "share_of_atoms": 0.278, "formation_energy_eV_per_atom": -1.023, "structure_is_from": "the Materials Project"}, {"formula": "Bi2O3", "space_group": "P2_1/c", "share_of_atoms": 0.139, "formation_energy_eV_per_atom": -1.284, "structure_is_from": "the Materials Project"}], "energy_above_that_mixture_meV_per_atom": 60}, "notes_on_the_results": {"notes": ["DFT reaches this structure both by itself and after a learned potential has taken the relaxation's first steps. No distortion of lower symmetry was looked for, except any that an order of spins or orbitals brings, so the crystal may be unstable against one.", "The states at the Fermi level are averaged over about 0.1 eV. Its bands overlap so little that this average may be what gives it most of them, so they and the Sommerfeld coefficient are only rough.", "Through its 6 O, Ca shares edges with 2 Os, and corners with 8 Bi. Through its 6 O, Bi shares edges with 2 Bi, and corners with 4 Ca and 4 Os. Through its 6 O, Os shares edges with 2 Ca, and corners with 8 Bi.", "No lower state came from starting with parallel or opposed spins.", "It has no gap, as the valence and conduction bands overlap, by at least 0.09 eV.", "With spin–orbit coupling it has no gap, as the valence and conduction bands overlap by at least 0.07 eV. Without it there is none, as they overlap by at least 0.09 eV. The two overlaps come from different k-points, so a change in them needn't all be the coupling's.", "Its bands, in r²SCAN, touch or overlap only slightly, and that functional can close a real gap."]}, "run_times": {"relaxation_and_ground_state": ["The learned potential PET-MAD, first guess at the structure, which DFT may not use (12 atoms): 16 s on 4 vCPUs (AMD EPYC).", "r²SCAN single point, 8 runs (12 atoms): from 9 s (120 k-points, light settings) to 32 s (60 k-points, spin-polarised) on 4 vCPUs (Intel Xeon), summing to 2.4 min.", "r²SCAN single point, 5 runs: from 8 s (24 atoms, 60 k-points, spin-polarised, light settings) to 17 s (12 atoms, 490 k-points) on 16 vCPUs, summing to 59 s.", "r²SCAN relaxation, 3 runs (12 atoms): from 6 s (84 k-points, 5 steps) to 27 s (224 k-points, 10 steps) on 16 vCPUs, summing to 50 s.", "r²SCAN single point with band energies, 4 runs (12 atoms, 240 k-points): from 9 s (bands at 43 k-points) to 53 s (bands at 1,213 k-points) on 16 vCPUs (Intel Xeon), summing to 87 s.", "r²SCAN single point with density of states (12 atoms, 108 k-points, 864-point k-mesh for the density of states): 13 s on 16 vCPUs (Intel Xeon).", "r²SCAN+SOC single point with density of states (12 atoms, 108 k-points, 864-point k-mesh for the density of states): 2.9 min on 16 vCPUs (Intel Xeon).", "r²SCAN+SOC single point with band energies (12 atoms, 108 k-points, bands at 11 k-points): 15 s on 16 vCPUs (Intel Xeon).", "Together these used 1.9 vCPU-hours."]}}